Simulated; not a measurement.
{"formula": "ZnC2O4N4H6", "space_group": "Pc", "property": "Seebeck coefficient against doping and temperature", "of": {"carriers": "electrons"}, "method": {"name": "Boltzmann equation at a constant relaxation time, on r²SCAN's bands with spin–orbit coupling and without rVV10", "program": "The DFT code and BoltzTraP2 26.3.1", "known_error": "In our only tests with gaps over 1 eV in r²SCAN, on three oxides and TiCoSb, whose gaps reach 2.2 eV, it fell short of all 14 measured coefficients, typically by a third. Our checks add no k-points between the lines that a note describes, so a value can occasionally be off by several times what they show, above all where many bands cross near an edge, as in a supercell."}, "notes": ["Each mass is that of one parabolic band with as many electrons and the same conductivity or Seebeck coefficient.", "The values without an axis are for grains of all orientations side by side. In so low a symmetry the axes are the conductivity's principal ones, which are found anew at each doping and temperature.", "While one sign of carrier conducts, the coefficient depends on how the relaxation time changes with energy, and not on its length. The second set of values has scattering in proportion to the density of states, which in doped crystals missed measurements by more, nearly always falling short, and sometimes had the wrong sign.", "The highest power factor is sought among the dopings of 10¹⁷ to 10²¹ per cm³ that give the coefficient the carriers' own sign, and leave the Fermi level within 0.5 eV of the gap.", "Doping only moves the Fermi level in the static crystal's bands, which is crude at 10²¹ per cm³. Phonon drag and polarons are left out, and whether the crystal can be so doped or so heated isn't calculated.", "The remaining notes are on the crystal's structure and ground state.", "The gap in r²SCAN+rVV10 is typically 20 to 30% too narrow, by our tests."], "structure": {"cell": {"a": 6.518, "b": 5.007, "c": 8.949, "beta": 108.02}, "sites": [["Zn", "2a", -0.0094, 0.2176, 0.005], ["C", "2a", 0.1756, 0.1063, 0.325], ["C", "2a", 0.6937, 0.39, 0.7241], ["O", "2a", 0.0279, 0.0092, 0.2106], ["O", "2a", 0.236, 0.0008, 0.4616], ["O", "2a", 0.603, 0.4956, 0.0956], ["O", "2a", 0.8584, 0.4817, 0.8302], ["N", "2a", 0.1935, 0.4741, 0.1624], ["N", "2a", 0.2816, 0.3298, 0.3028], ["N", "2a", 0.6017, 0.1583, 0.7565], ["N", "2a", 0.713, 0.01, 0.8905], ["H", "2a", 0.1211, 0.3549, 0.6843], ["H", "2a", 0.3175, 0.4777, 0.6198], ["H", "2a", 0.3854, 0.4229, 0.398], ["H", "2a", 0.4932, 0.0611, 0.6664], ["H", "2a", 0.6165, 0.0125, 0.4599], ["H", "2a", 0.7542, 0.1749, 0.3588]], "relaxed_in": "r²SCAN+rVV10", "starting_structure": "a measured one from the Crystallography Open Database"}, "values": {"net_doping_per_cm3": [1e+18, 1e+19, 1e+20, 1e+21], "seebeck_coefficient_microvolt_per_K": {"300 K": [-600, -402, -209, -57], "600 K": [-684, -486, -290, -113], "900 K": [-738, -540, -343, -156]}, "seebeck_coefficient_with_scattering_by_density_of_states_microvolt_per_K": {"300 K": [-557, -360, -171, -4], "600 K": [-633, -435, -238, -49], "900 K": [-682, -484, -286, -94]}, "seebeck_coefficient_by_axis_microvolt_per_K": {"best conducting": {"300 K": [-608, -410, -218, -75], "600 K": [-702, -504, -308, -134], "900 K": [-754, -556, -359, -170]}, "second": {"300 K": [-595, -397, -203, -33], "600 K": [-663, -464, -267, -77], "900 K": [-711, -512, -315, -125]}, "third": {"300 K": [-583, -385, -196, -44], "600 K": [-672, -474, -278, -105], "900 K": [-739, -541, -345, -166]}}, "conductivity_over_relaxation_time_1e18_per_ohm_m_s": {"300 K": [0.018, 0.17, 1.7, 12], "600 K": [0.013, 0.13, 1.2, 9.2], "900 K": [0.0089, 0.088, 0.86, 7.0]}, "conductivity_over_relaxation_time_by_axis_1e18_per_ohm_m_s": {"best conducting": {"300 K": [0.025, 0.25, 2.4, 20], "600 K": [0.02, 0.2, 2.0, 16], "900 K": [0.015, 0.15, 1.5, 13]}, "second": {"300 K": [0.022, 0.22, 2.1, 13], "600 K": [0.015, 0.14, 1.4, 8.9], "900 K": [0.0089, 0.089, 0.86, 6.2]}, "third": {"300 K": [0.0061, 0.06, 0.56, 3.5], "600 K": [0.004, 0.039, 0.38, 2.6], "900 K": [0.0027, 0.026, 0.26, 2.0]}}, "fermi_level_above_the_conduction_band_bottom_eV": {"300 K": [-0.12, -0.06, 0.01, 0.13], "600 K": [-0.3, -0.18, -0.06, 0.1], "900 K": [-0.51, -0.33, -0.15, 0.05]}, "conductivity_mass_in_electron_masses": {"300 K": [1.6, 1.6, 1.7, 2.3], "600 K": [2.2, 2.2, 2.3, 3.0], "900 K": [3.2, 3.2, 3.3, 4.0]}, "seebeck_mass_in_electron_masses": {"300 K": [2.3, 2.3, 2.2, 1.9], "600 K": [2.2, 2.2, 2.2, 2.1], "900 K": [2.2, 2.2, 2.2, 2.2]}, "highest_power_factor_over_relaxation_time_1e10_W_per_m_K2_s": {"300 K": 7.9, "600 K": 14, "900 K": 18}, "doping_at_that_power_factor_per_cm3": {"300 K": 2e+20, "600 K": 4e+20, "900 K": 7e+20}, "seebeck_coefficient_at_that_power_factor_microvolt_per_K": {"300 K": -161, "600 K": -176, "900 K": -183}, "gap_of_these_bands_eV": 5.59}, "ground_state": {"method": "r²SCAN+rVV10", "program": "dft", "energy_above_hull_meV_per_atom": 122, "magnetic_order": "none"}, "notes_on_the_results": {"notes": ["The bands have a gap of 5.59 eV, against a gap of 5.60 eV without spin–orbit coupling.", "Within 0.3 eV of their bottom, the conduction bands have minima at a point near k = (0.05, 0, −0.37) (2 valleys). Here k is in the reciprocal axes of the conventional cell. Valleys with a barrier of under 15 meV between them count as one. Where two bands cross, the interpolation can make the crossing look like a valley.", "The sums count the calculated bands' states within 1.2 eV of the band edges, with BoltzTraP2's limit on the Fermi function's argument (fd._FD_XMAX) set to 60. For the second set, our script finds the mean squared velocity at each energy in bins of 0.005 meV, on up to eight randomly shifted k-meshes.", "BoltzTraP2 interpolated the bands from 703 k-points that symmetry leaves distinct, and misses further points near the edges by about 1 meV. The crystal's lattice planes lie up to 8.5 Å apart, so each k-point near a band edge was put on a line of 12 across the zone, at right angles to those planes. As a check, the sums were repeated with lines of half as many, and with a Fourier series that is smoother from one line to the next, each time with other random shifts. That changes the given tables of Seebeck coefficients and conductivities by 3% or less, with a coefficient's size taken as at least 86 μV/K and at most 500.", "The remaining notes are on the crystal's structure and ground state.", "Its volume ends 6% smaller than in the measured structure from which it began. The calculation leaves out thermal and zero-point expansion."]}, "run_times": {"this_property": ["r²SCAN single point (34 atoms, 36 k-points): 21 s on 4 vCPUs (AMD EPYC).", "r²SCAN single point (34 atoms, 150 k-points): 13 s on 16 vCPUs (AMD EPYC).", "r²SCAN single point with band energies, 3 runs (34 atoms, 36 k-points): from 8 s (bands at 22 k-points) to 19 s (bands at 98 k-points) on 16 vCPUs (AMD EPYC), summing to 40 s.", "r²SCAN+SOC single point with band energies, 3 runs (34 atoms, 36 k-points): from 22 s (bands at 5 k-points) to 3.5 min (bands at 197 k-points) on 16 vCPUs (Intel Xeon), summing to 5.5 min.", "r²SCAN+SOC single point with band energies, 2 runs (34 atoms, 36 k-points): 3.5 min (bands at 247 k-points) and 8.7 min (bands at 248 k-points) on 16 vCPUs (Intel Xeon).", "BoltzTraP2, band interpolation and Boltzmann transport, 3 runs (34 atoms, 28 bands): from 29 s to 51 s (both of those: 703 irreducible k-points) on 4 vCPUs (AMD EPYC), summing to 2.1 min.", "BoltzTraP2, band interpolation and search for valleys (34 atoms, 28 bands, 214 irreducible k-points): 3 s on 4 vCPUs (AMD EPYC).", "Together these used 5.1 vCPU-hours."]}}